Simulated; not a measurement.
{"reaction": "InF3 + NH3 → InF2(NH2) + HF", "what": "Exchange of F in indium trifluoride with NH3, in the gas", "ligands": {"NH2": "amido"}, "about": "Each species is calculated as one uncharged molecule in vacuum, in its lowest form found, whatever its form in a real solid, liquid or vapour. Molecules are chosen to fill series, and some have never been made.", "series": ["Exchange of F in MF3 with NH3, in the gas", "Exchange of X in InX3 with NH3, in the gas", "Exchange of F in InF3 with a co-reactant, in the gas"], "method": {"program": "The DFT code, in Gaussian basis sets, with all electrons and scalar relativity (X2C).", "structures": "Shapes, conformers and spins were searched with the learned potential OrbMol-v2. The lowest few of each spin were then relaxed in PBE0-D3(BJ), which also gave the harmonic vibrations. That used x2c-TZVPPall on C and H, and the energies' basis on other atoms.", "energies": "Single points on those structures, each with a search for lower electronic states, in x2c-TZVPPall (quadruple zeta from K on) with added diffuse functions, and with no counterpoise correction. Open shells are unrestricted, and so is a singlet where that lowers it. Each species has the spin that is lowest in ωB97M-V, which is the main method. ωB97M(2) is a double hybrid.", "CCSD(T)": "On restricted Hartree–Fock orbitals, in x2c-TZVPPall, plus MP2's change on going to x2c-QZVPPall with added diffuse functions. Hf to Hg instead have cc-pwCVTZ-PP and cc-pwCVQZ-PP, with core potentials. The valence is correlated, with any shells just under it, and the rest is frozen. It isn't extrapolated to a complete basis.", "thermal_terms": "An ideal gas at 1 bar, of rigid rotors with PBE0-D3(BJ)'s unscaled harmonic vibrations. The entropy of modes under about 100 cm⁻¹ is damped by Grimme's formula. Only one conformer counts, so entropies and free energies of floppy molecules are rough. All the methods share these terms, and the spin–orbit shift.", "charges_and_bond_orders": "Intrinsic charges and spin populations come from the DFT code's own form of intrinsic atomic orbitals, and bond orders are Wiberg–Mayer indices in similar orbitals.", "spin_orbit_coupling": "Its shift is that of self-consistent two-component PBE0, in a triple-zeta basis with spin–orbit core potentials on heavy atoms. A light degenerate radical has its first-order lowering instead, and a free F, Cl or Br atom has its hydride's shift plus that lowering (an atom's from the DFT code's built-in PBE atom)."}, "check_against_measurements": "This reaction counts as unchecked, as the check had too few cases like it. On 30 measured exchange enthalpies (nearly all the mean, per ligand, of replacing all of a centre's halides, methyls or hydrides with HF or water), ωB97M-V is off by a mean of 5 kJ/mol (11%), and passes the marks that were set beforehand.", "check_of_the_search": "Of 139 random reactions that were searched again, with 2.5 times the effort and other random starts, 0 of 263 species and 2 of 32 saddles came out over 4 kJ/mol lower. The largest fall in a barrier was 41 kJ/mol (13%). The reaction enthalpies moved by a mean of 0.1 kJ/mol (0.04%). That leaves out 1 whose repeat hadn't ended.", "products_less_reactants": {"enthalpy_at_298_K_kJ_per_mol": {"ωB97M-V": 25.0, "PBE0-D3(BJ)": 21.3, "r²SCAN-D4": 30.1, "ωB97M(2)": 24.3, "CCSD(T)": 16.7}, "agreement": "The 5 values agree on its sign. They span 13 kJ/mol, or 54% of ωB97M-V's.", "its_parts_kJ_per_mol": {"ωB97M-V electronic energy": 28.4, "spin–orbit shift": -0.2, "PBE0-D3(BJ) zero-point energy": -4.1, "heating to 298 K": 0.8}, "PBE0-D3(BJ)_entropy_at_298_K_J_per_mol_K": 7, "ωB97M-V_Gibbs_energy_at_1_bar_kJ_per_mol": {"298 K": 23, "500 K": 21, "700 K": 18}, "D3(BJ)_dispersion's_part_of_PBE0's_value_kJ_per_mol": -1.9}, "barrier": {"path": "One step, in the reactant's spin, in which one molecule of the co-reactant binds to the centre, and passes a hydrogen to the leaving ligand's donor atom. No other mechanism was searched, and one may be faster. Any complex of the two reactants isn't calculated here. Where a Lewis acid meets a base such as NH3 or H2O, the barrier from their complex can be higher by 100 kJ/mol or more.", "no_result": "The search ended on a saddle point, at -10 kJ/mol from the separate reactants in ωB97M-V's enthalpy, but there the moving hydrogen is 3.3 Å from the N that it leaves or joins, with almost no bond to it. So that is the top of a whole molecule's turning or parting, and isn't taken as this step's barrier. The transfer itself may have no saddle, or one that was missed."}, "species": [{"species": "InF3", "name": "indium trifluoride", "formula": "F3In", "spin": "singlet", "starts_relaxed": {"by the learned potential": 16, "by DFT, until clearly higher": 3}, "in_PBE0-D3(BJ)": {"bonds_to_the_centre": [{"ligand": "F", "count": 3, "distances_Å": {"In–F": 1.919}, "bond_order": 0.68, "relaxed_force_constant_N_per_m": 374, "ligand's_intrinsic_charge_e": -0.58}], "angles_degrees": {"F–In–F": [120]}, "centre's_charge_e": {"intrinsic": 1.74, "Bader": 2.08}, "dipole_moment_D": 0.02, "highest_filled_level_eV": -11.18, "orbital_gap_eV": 7.74, "zero_point_energy_kJ_per_mol": 13.5, "entropy_at_298_K_J_per_mol_K": 309, "strongest_harmonic_infrared_bands_[cm⁻¹,km/mol]": [[123, 62], [143, 54], [636, 203]], "atoms_Å": "In 0.000 0.000 0.000; F 0.510 -1.172 -1.431; F -0.026 1.899 -0.272; F -0.483 -0.725 1.710"}}, {"species": "NH3", "name": "ammonia", "formula": "H3N", "smiles": "N", "spin": "singlet"}, {"species": "InF2(NH2)", "name": "amidodifluoroindium", "formula": "H2F2InN", "spin": "singlet", "starts_relaxed": {"by the learned potential": 24, "by DFT, until clearly higher": 3}, "in_PBE0-D3(BJ)": {"bonds_to_the_centre": [{"ligand": "F", "count": 2, "distances_Å": {"In–F": 1.936}, "bond_order": 0.64, "relaxed_force_constant_N_per_m": 342, "ligand's_intrinsic_charge_e": -0.6}, {"ligand": "NH2", "count": 1, "distances_Å": {"In–N": 2.0}, "bond_order": 0.98, "relaxed_force_constant_N_per_m": 262, "ligand's_intrinsic_charge_e": -0.32}], "angles_degrees": {"F–In–F": [112], "F–In–N": [124]}, "centre's_charge_e": {"intrinsic": 1.52, "Bader": 1.88}, "dipole_moment_D": 3.78, "highest_filled_level_eV": -8.45, "orbital_gap_eV": 6.09, "zero_point_energy_kJ_per_mol": 75.3, "entropy_at_298_K_J_per_mol_K": 335, "strongest_harmonic_infrared_bands_[cm⁻¹,km/mol]": [[140, 57], [490, 94], [603, 163], [648, 47], [3662, 30]], "atoms_Å": "In 0.000 0.000 0.000; F -0.012 -1.920 -0.247; F 0.300 0.929 -1.671; N -0.062 0.899 1.785; H -0.411 1.847 1.761; H -0.568 0.384 2.492"}}, {"species": "HF", "name": "hydrogen fluoride", "formula": "HF", "smiles": "F", "spin": "singlet"}], "run_times": ["search over shapes, conformers and spins, with the learned potential OrbMol-v2, 4 runs (2 to 6 atoms): 10 to 23 s each on 4 vCPUs (AMD EPYC).", "PBE0-D3(BJ) relaxations and vibrations, in the DFT code, 4 runs (2 to 6 atoms): 4 to 125 s each on 4 vCPUs (AMD EPYC).", "single points in four functionals, with PBE0's charges and bond orders, in the DFT code, 5 runs (2 to 8 atoms): 9 to 55 s each on 4 vCPUs (AMD EPYC).", "PBE0 single points without and with spin–orbit coupling, in the DFT code, 5 runs (2 to 8 atoms): 3 to 8 s each on 4 vCPUs (AMD EPYC).", "CCSD(T) in a triple-zeta basis, and MP2 in a quadruple-zeta one, in the DFT code, 3 runs (4 to 8 atoms): 13 to 49 s each on 8 vCPUs (AMD EPYC).", "CCSD(T) in a triple-zeta basis, and MP2 in a quadruple-zeta one, in the DFT code, 2 runs (2 to 4 atoms): 3 s each on 4 vCPUs (AMD EPYC).", "search for the saddle point, with the learned potential OrbMol-v2 (8 atoms): 92 s on 4 vCPUs (AMD EPYC).", "PBE0-D3(BJ) saddle search and vibrations, in the DFT code (8 atoms): 376 s on 4 vCPUs (AMD EPYC)."]}